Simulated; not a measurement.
{"formula": "MnAuZn", "space_group": "I4mm", "property": "relaxed structure and formation energy", "method": {"name": "r²SCAN", "program": "our DFT code", "known_error": "On magnetic metals in our tests, it missed measured formation enthalpies by 0.08 eV per atom and volumes by 2% on average. Its competing phases and elements may have used any of our builds. Put on one zero, their energies agreed within 0.13 meV per atom in nine of ten, but about one magnetic run in fifty ended in another state."}, "notes": ["A learned potential took the relaxation's first steps, and DFT finished it. No distortion of lower symmetry was looked for, except any that an order of spins or orbitals brings, so the crystal may be unstable against one.", "The values with spin–orbit coupling rest on a further run, with no atom moved and the spins started along c. All the others leave it out. In our tests on six compounds, our DFT code and VASP differed by 0.01 eV per atom on average in the coupling's effect on the formation energy.", "The hull is built from a list of measured and predicted phases of these elements, in the same method. Most of those were relaxed by a learned potential and then loosely by DFT, which in a few left the potential's cell as it was.", "In our tests the cohesive energies of 22 transition metals missed by 0.4 eV per atom on average, and a compound carries its elements' errors in proportion.", "The states at the Fermi level are averaged over about 0.1 eV.", "The formation energy is relative to antiferromagnetic δ-Mn (lower in r²SCAN than its usual form), fcc Au and hcp Zn.", "Our list of phases has no other structure of this formula, so none was compared.", "r²SCAN can give a metal moments that are too large, or that the real one lacks, and can choose the wrong order.", "r²SCAN's large moments on Mn made several metals' volumes over 5% too large in our tests."], "structure": {"cell": {"a": 3.347, "c": 8.415}, "sites": [["Mn", "2a", 0, 0, 0], ["Au", "2a", 0, 0, 0.3312], ["Zn", "2a", 0, 0, 0.6667]], "relaxed_in": "r²SCAN", "before_relaxation": {"source": "a calculated one from the Alexandria database", "space_group": "Imm2", "cell": {"a": 3.007, "b": 3.716, "c": 8.458}, "sites": [["Mn", "2a", 0, 0, 0], ["Au", "2a", 0, 0, 0.3293], ["Zn", "2a", 0, 0, 0.6611]]}}, "values": {"formation_energy_eV_per_atom": -0.236, "energy_above_hull_meV_per_atom": 35, "cohesive_energy_eV_per_atom": 2.94, "band_gap_eV": 0.0, "states_at_fermi_level_per_eV_per_atom": 0.21, "unenhanced_sommerfeld_coefficient_mJ_per_K2_per_mol_of_atoms": 0.51, "density_g_per_cm3": 11.18, "volume_Å3_per_atom": 15.71, "magnetic_order": "ferromagnetic", "kind_of_order_is_decided_in_this_method": true, "net_moment_μB_per_formula_unit": 4.39, "formation_energy_with_spin_orbit_eV_per_atom": -0.25, "band_gap_with_spin_orbit_eV": 0.0, "states_at_fermi_level_with_spin_orbit_per_eV_per_atom": 0.23, "dimensions_of_bonding": 3, "is_polar": true, "nearest_neighbours_Å": {"Au–Zn": 2.74, "Mn–Zn": 2.75}, "neighbours": {"Mn": "5 Zn (4 at 2.75 and 1 at 2.80 Å) and 5 Au (4 at 2.76 and 1 at 2.79 Å)", "Au": "5 Zn (4 at 2.74 and 1 at 2.82 Å) and 5 Mn (4 at 2.76 and 1 at 2.79 Å)", "Zn": "5 Au (4 at 2.74 and 1 at 2.82 Å) and 5 Mn (4 at 2.75 and 1 at 2.80 Å)"}, "shortest_distances_of_other_pairs_Å": {"Mn–Mn": 3.35, "Au–Au": 3.35, "Zn–Zn": 3.35}, "lowest_mixture_of_other_formulas": [{"formula": "AuZn3", "space_group": "Pm-3n", "share_of_atoms": 0.444, "formation_energy_eV_per_atom": -0.18, "structure_is_from": "the Materials Project"}, {"formula": "Mn2Au", "space_group": "I4/mmm", "share_of_atoms": 0.333, "formation_energy_eV_per_atom": -0.344, "structure_is_from": "the Materials Project"}, {"formula": "MnAu", "space_group": "P4/mmm", "share_of_atoms": 0.222, "formation_energy_eV_per_atom": -0.345, "structure_is_from": "the Materials Project"}], "energy_above_that_mixture_meV_per_atom": 35}, "notes_on_the_results": {"notes": ["The crystal's relaxation began in space group Imm2 with 3 atoms in the primitive cell, and ended within 0.03 Å of the higher symmetry of space group I4mm."]}, "run_times": {"relaxation_and_ground_state": ["The learned potential PET-OMat, first guess at the structure, which DFT may not use (3 atoms): 10 s on 4 vCPUs (AMD EPYC).", "Our DFT code, r²SCAN single point, 11 runs (spin-polarised): from 11 s (3 atoms, 200 k-points) to 28 s (6 atoms, 480 k-points, light settings) on 4 vCPUs (Intel Xeon), summing to 3.6 min.", "Our DFT code, r²SCAN single point, 4 runs (spin-polarised): from 11 s (6 atoms, 972 k-points) to 21 s (12 atoms, 288 k-points, light settings) on 16 vCPUs (Intel Xeon), summing to 57 s.", "Our DFT code, r²SCAN relaxation, 2 runs (3 atoms, 864 k-points, spin-polarised): 42 s (5 steps) and 43 s (8 steps) on 4 vCPUs (Intel Xeon).", "Our DFT code, r²SCAN relaxation, 7 runs (spin-polarised): from 22 s (6 atoms, 384 k-points, 9 steps) to 60 s (12 atoms, 216 k-points, 7 steps) on 16 vCPUs (Intel Xeon), summing to 4.0 min.", "Our DFT code, r²SCAN single point with band energies (3 atoms, 4,500 k-points, bands at 656 k-points, spin-polarised): 23 s on 16 vCPUs (Intel Xeon).", "Our DFT code, r²SCAN single point with density of states (3 atoms, 3,087 k-points, spin-polarised): 24 s on 16 vCPUs (Intel Xeon).", "Our DFT code, r²SCAN+SOC single point with density of states (3 atoms, 3,087 k-points): 48 s on 16 vCPUs (Intel Xeon).", "Together these used 2.1 vCPU-hours."]}}